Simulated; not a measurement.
{"formula": "YRhIrB2", "space_group": "I-4m2", "property": "plasma frequency and Fermi velocity", "method": {"name": "r²SCAN", "program": "The DFT code and BoltzTraP2 26.3.1", "known_error": "In our tests on 28 metals, its plasma frequencies missed the measured ones by 13% in the median and were mostly too high, most of all in the magnets Fe and FeSn, at 1.7 and 2.6 times the measured."}, "notes": ["BoltzTraP2 interpolated the bands from 264 irreducible k-points. The sums over the Fermi surface are at 300 K, without spin–orbit coupling. The plasma frequency is Drude's, unscreened. All electrons are taken to have one mean free path λ, which isn't calculated. Correlations that make electrons heavier are left out."], "structure": {"cell": {"a": 3.833, "c": 9.445}, "sites": [["Y", "2a", 0, 0, 0], ["Rh", "2c", 0, 0.5, 0.25], ["Ir", "2d", 0, 0.5, 0.75], ["B", "4e", 0, 0, 0.3541]], "relaxed_in": "r²SCAN", "starting_structure": "a calculated one from the Alexandria database"}, "values": {"plasma_frequency_eV": 5.05, "rms_fermi_velocity_1e5_m_per_s": 7.43, "resistivity_times_mean_free_path_1e-16_ohm_m2": 14.8, "lowest_plasma_frequency_eV": 4.49, "highest_plasma_frequency_eV": 6.01, "resistivity_times_mean_free_path_along_best_axis_1e-16_ohm_m2": 10.9, "resistivity_times_mean_free_path_along_worst_axis_1e-16_ohm_m2": 17.9}, "ground_state": {"method": "r²SCAN", "program": "dft", "energy_above_hull_meV_per_atom": 54, "magnetic_order": "none"}, "notes_on_the_results": {"notes": ["The plasma frequency is 4.49 eV in the ab plane and 6.01 along c, with a root mean square of 5.05. On their own k-mesh, these sums have 0.24 states per eV and atom at the Fermi level.", "The resistivity times λ is 17.9 × 10⁻¹⁶ Ω m² in the ab plane and 10.9 along c, with a harmonic mean of 14.8."]}, "run_times": {"this_property": ["r²SCAN single point with band energies, 3 runs (5 atoms, 600 k-points): from 13 s (bands at 108 k-points) to 21 s (bands at 320 k-points) on 4 vCPUs (AMD EPYC), summing to 50 s.", "BoltzTraP2, band interpolation and Boltzmann transport, 2 runs (5 atoms, 4 bands): 11 s (108 irreducible k-points) and 12 s (264 irreducible k-points) on 4 vCPUs (AMD EPYC).", "Together these used 4.9 vCPU-minutes."]}}